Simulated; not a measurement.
{"formula": "Ca3Ni4Cu4", "space_group": "I-43m", "property": "Bader charges", "method": {"name": "r²SCAN, with Bader's analysis of the density", "program": "our DFT code", "known_error": "In our tests on over 100 crystals, our DFT code's and VASP's mean charges of an element differed by 0.01 e in the median, and by about 0.3 e at most, in perchlorates, where our DFT code's match a calculation with all the electrons."}, "notes": ["A Bader charge is not an oxidation state: in a salt it's usually smaller, and in an alloy it also counts how the atoms share the space.", "Our own script averages the atoms' charges, and gives any maximum of the density on a bond between two like atoms of a non-metal or metalloid to those atoms.", "Electrons between the atoms, as in an electride, count as an atom's unless the density has a maximum there."], "values": {"mean_charges_e": {"Ca": 1.37, "Ni": -0.44, "Cu": -0.59}, "mean_basin_volumes_Å3": {"Ca": 14.3, "Ni": 15.4, "Cu": 20.5}}, "structure": {"cell": {"a": 7.199}, "sites": [["Ca", "6b", 0, 0.5, 0.5], ["Ni", "8c", 0.1174, 0.1174, 0.1174], ["Cu", "8c", 0.302, 0.302, 0.302]], "relaxed_in": "r²SCAN", "starting_structure": "a calculated one from the Alexandria database"}, "ground_state": {"method": "r²SCAN", "program": "our DFT code", "energy_above_hull_meV_per_atom": 61, "magnetic_order": "none"}, "run_times": {"this_property": ["Our DFT code, r²SCAN single point with Bader charges (11 atoms, 8×8×8 k-mesh): 45 s on 4 vCPUs (Intel Xeon)."]}}